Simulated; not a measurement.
{"material": "amorphous SiO₂/largely crystalline HfO₂ with an oxide layer of 75% Pb and 25% Th", "family": "dipole layers between amorphous silica and largely crystalline hafnia", "design": {"dopant": "Pb", "codopant": "Th", "share": 25}, "added_cations_1e14_per_cm2": {"Pb": 5.44, "Th": 1.81}, "method": "Learned potentials made this structure. NEP89 quenched the two films, and PET-MAD relaxed them, and then, with every mass set to 25 u, melted the middle of the stack at 5000 K, held it at 3200 K for 4.5 ps, cooled it to 1400 K in 9 ps and then to 100 K, and relaxed it. r²SCAN at 500 eV (PAW, Γ point, dipole correction) then relaxed it for up to 12 steps, towards 0.12 eV/Å. Atoms tagged 0 stayed where the potentials put them, and those tagged 2 moved as one body. The undoped stacks' and crystalline oxides' values were calculated beforehand in the DFT code, with the same PAW files. A threshold shift is the vacuum step of a blank, which is the same stack with a layer of HfO₂, less this stack's.", "check_against_measurements": "This method missed its check: for six elements, differences between mean shifts were 0.32 V off, where 0.25 was allowed and predicting no change gives 0.44. That supports a large change's direction, and not its size. The other quantities are unchecked. No measured shift was compared for Pb. No measured shift was compared for Th.", "limits": "There is no silicon channel, gate metal or fixed charge, and the layer was put at the interface by hand. The potentials have no explicit long-range electrostatics. PET-MAD's energies favour large dipoles more than r²SCAN's do, so it probably exaggerates differences between layers. The slab's free faces can set its gap. The melt's height is fixed by an assumed volume for each oxide, which the added thickness mostly repeats.", "note": "This is one small glass. Its step scatters from glass to glass by 0.6 to 1.2 V, depending on the layer, so only the mean of many is a prediction. A state's shares are as the DFT code divides it among the atoms, and another division would give other shares.", "zero_of_the_shifts": "The blank only adds HfO₂ to HfO₂, which should shift nothing, yet its vacuum step lies 0.26 ± 0.05 V from that of the stack with no layer, for an unknown cause. So the zero of these shifts is unsure by about that much, and those from the blank were mostly more negative than the measured ones.", "threshold_shift_of_all_cells_V": {"mean": -0.705, "standard_error": 0.078, "cells": 128, "mean_from_the_stack_with_no_layer": -0.44}, "r2SCAN": {"vacuum_step_hafnia_less_silica_eV": -0.647, "slab_gap_eV": 3.462, "highest_filled_state_shares": {"O": 0.75, "Si": 0.01, "Hf": 0.02, "Pb": 0.23, "Th": 0.0}, "lowest_empty_state_shares": {"O": 0.37, "Si": 0.01, "Hf": 0.05, "Pb": 0.49, "Th": 0.09}, "threshold_shift_V": -0.961, "largest_force_left_eV_per_angstrom": 0.118, "dopants": {"Pb": {"effective_coordination_number": 3.57, "oxygen_bond_angstrom": 2.355, "share_of_its_oxygens_on_Si": 0.24, "share_of_its_oxygens_on_Hf": 0.71}, "Th": {"effective_coordination_number": 6.2, "oxygen_bond_angstrom": 2.354, "share_of_its_oxygens_on_Si": 0.33, "share_of_its_oxygens_on_Hf": 0.83}}, "Si_O_Si_bridges": 43, "oxygens_on_one_Si": 10, "O_O_bonds": 0}, "structure_from_the_learned_potentials": {"cell_angstrom": [10.5, 10.5, 30.0], "elements": "O O O Si O Si O Si O O O Si Si O Si O Si O O Si O O O Si Si O O O Si Si O Si O Si O Si O Si O Si O O Si O Si O O O O Si O O O O O O O O O O Si O Si O Si O O O O O Si O Hf Hf O Hf O O O O O O Hf O Hf Hf O Hf O Hf O O O O O Hf Hf Hf O O Hf O Hf O O O O Hf Hf O O O Hf O O O Hf O O Hf O O O Hf O O O O O O Hf O Hf O O O Hf O O Hf O O Hf O Pb O O O Pb O O Pb Pb O O Pb Th O Pb O O Th", "tags": "111010011010001111101001000000111001010101100100101101010011110010001110222112122122121111221112111212121121212122121122212221212111212212121221111111111111111111", "positions_angstrom": [[2.974, 5.644, 10.222], [2.955, 1.115, 12.21], [4.486, 0.597, 10.056], [3.048, 6.274, 8.709], [3.48, 8.082, 15.976], [3.704, 4.766, 6.244], [3.866, 1.414, 7.755], [3.5, 10.496, 11.165], [4.32, 8.968, 18.422], [5.513, 8.206, 5.63], [6.051, 6.272, 10.225], [8.765, 9.824, 6.562], [5.03, 0.634, 8.571], [2.208, 0.648, 5.806], [4.706, 8.665, 16.817], [7.481, 10.016, 11.573], [5.661, 7.42, 9.203], [6.453, 7.795, 12.562], [8.507, 1.472, 10.093], [8.962, 6.721, 6.753], [4.537, 6.282, 13.681], [8.94, 5.704, 8.033], [10.147, 10.12, 5.718], [2.228, 2.56, 12.541], [7.987, 1.631, 8.549], [7.657, 6.452, 5.783], [0.04, 3.918, 9.19], [5.44, 9.821, 7.68], [5.764, 9.775, 6.073], [8.961, 4.293, 8.83], [4.612, 9.539, 11.959], [6.177, 9.038, 11.568], [0.815, 1.403, 9.26], [3.611, 1.467, 6.154], [2.461, 5.691, 5.641], [6.093, 6.367, 13.316], [8.666, 0.412, 7.752], [9.81, 0.422, 13.987], [1.766, 6.825, 7.888], [0.904, 10.294, 9.396], [6.324, 6.992, 7.827], [7.908, 4.391, 10.1], [3.57, 4.144, 10.578], [6.371, 1.542, 8.622], [6.106, 6.777, 6.221], [8.717, 9.887, 14.62], [8.414, 3.063, 7.9], [5.112, 5.533, 5.818], [2.196, 9.867, 10.367], [1.471, 6.856, 6.279], [6.137, 8.738, 9.97], [10.012, 9.828, 10.158], [4.819, 0.511, 5.478], [3.254, 3.768, 12.127], [8.879, 8.308, 7.158], [5.179, 3.918, 10.392], [3.632, 4.993, 7.865], [3.628, 3.132, 5.832], [1.845, 2.726, 14.094], [0.921, 2.787, 11.546], [8.885, 0.193, 11.038], [6.96, 6.23, 14.682], [1.202, 9.896, 6.224], [1.726, 8.403, 5.745], [6.485, 4.841, 10.771], [1.096, 9.805, 7.829], [4.09, 7.516, 8.908], [7.354, 10.024, 5.745], [9.596, 0.66, 12.391], [2.626, 3.182, 9.662], [1.05, 2.849, 9.91], [10.402, 6.494, 6.012], [4.113, 9.382, 24.088], [9.37, 9.377, 24.1], [5.26, 0.628, 24.522], [2.953, 9.307, 20.366], [1.701, 4.099, 20.817], [0.334, 2.376, 22.704], [8.225, 4.037, 16.136], [5.585, 5.88, 22.703], [5.256, 4.131, 24.518], [6.952, 9.221, 18.874], [4.109, 5.878, 24.088], [8.116, 2.377, 22.517], [9.407, 2.333, 16.673], [1.451, 0.628, 22.986], [7.008, 4.18, 20.884], [7.292, 5.824, 16.578], [6.61, 5.082, 12.376], [8.331, 5.938, 20.483], [0.336, 9.378, 22.705], [8.111, 5.88, 22.517], [1.713, 0.61, 20.867], [0.336, 3.874, 16.882], [4.489, 5.92, 18.902], [1.446, 7.627, 22.982], [5.642, 4.169, 19.151], [3.135, 2.339, 20.39], [6.968, 7.619, 20.895], [2.82, 0.633, 24.461], [0.433, 0.602, 19.085], [0.013, 7.623, 24.516], [3.013, 5.882, 20.391], [5.255, 7.629, 24.519], [4.249, 7.692, 20.661], [7.007, 2.618, 18.935], [8.074, 0.629, 24.479], [5.696, 7.536, 19.278], [4.11, 2.378, 24.09], [4.229, 4.11, 20.649], [2.859, 5.875, 22.499], [9.523, 0.62, 20.622], [1.447, 4.126, 22.983], [2.864, 9.389, 22.501], [9.656, 2.334, 18.778], [5.591, 9.381, 22.709], [8.338, 2.4, 20.397], [7.108, 5.891, 18.837], [2.816, 4.13, 24.457], [9.368, 2.374, 24.1], [0.331, 5.876, 22.7], [9.432, 7.59, 20.2], [8.07, 7.629, 24.474], [6.701, 4.129, 22.999], [0.013, 4.125, 24.518], [1.695, 9.533, 18.814], [2.863, 2.376, 22.5], [7.639, 1.194, 16.827], [2.817, 7.63, 24.451], [7.02, 0.68, 20.74], [8.388, 9.414, 20.346], [9.43, 9.688, 18.517], [9.365, 5.875, 24.099], [8.691, 7.235, 16.83], [8.07, 4.128, 24.473], [8.12, 9.386, 22.518], [0.661, 3.958, 18.921], [0.017, 0.626, 24.521], [1.747, 7.574, 20.808], [6.705, 0.63, 23.003], [4.187, 0.514, 20.317], [5.59, 2.379, 22.71], [6.7, 7.63, 23.0], [1.856, 5.586, 18.677], [0.233, 4.487, 14.515], [1.764, 2.278, 18.903], [1.745, 6.02, 14.901], [9.543, 4.414, 20.096], [2.766, 7.596, 13.719], [9.548, 1.876, 14.716], [0.303, 0.874, 16.966], [6.42, 2.848, 15.492], [2.101, 0.837, 15.601], [4.415, 2.556, 18.683], [5.895, 7.516, 17.028], [3.271, 5.604, 16.488], [5.731, 0.734, 18.665], [5.528, 10.004, 16.415], [0.38, 7.678, 18.364], [5.755, 4.406, 17.011], [0.796, 10.347, 14.232], [7.989, 9.341, 16.572]]}, "structure_after_r2SCAN": {"cell_angstrom": [10.5, 10.5, 30.0], "elements": "O O O Si O Si O Si O O O Si Si O Si O Si O O Si O O O Si Si O O O Si Si O Si O Si O Si O Si O Si O O Si O Si O O O O Si O O O O O O O O O O Si O Si O Si O O O O O Si O Hf Hf O Hf O O O O O O Hf O Hf Hf O Hf O Hf O O O O O Hf Hf Hf O O Hf O Hf O O O O Hf Hf O O O Hf O O O Hf O O Hf O O O Hf O O O O O O Hf O Hf O O O Hf O O Hf O O Hf O Pb O O O Pb O O Pb Pb O O Pb Th O Pb O O Th", "tags": "111010011010001111101001000000111001010101100100101101010011110010001110222112122122121111221112111212121121212122121122212221212111212212121221111111111111111111", "positions_angstrom": [[2.964, 5.632, 10.21], [3.005, 1.128, 12.174], [4.483, 0.572, 10.044], [3.048, 6.274, 8.709], [3.581, 7.941, 15.829], [3.704, 4.766, 6.244], [3.866, 1.414, 7.755], [3.5, 10.475, 11.156], [4.491, 8.817, 18.222], [5.513, 8.206, 5.63], [6.029, 6.252, 10.206], [8.765, 9.824, 6.562], [5.03, 0.634, 8.571], [2.208, 0.648, 5.806], [4.848, 8.502, 16.618], [7.5, 9.984, 11.576], [5.66, 7.415, 9.2], [6.432, 7.744, 12.509], [8.501, 1.437, 10.087], [8.962, 6.721, 6.753], [4.546, 6.214, 13.674], [8.94, 5.704, 8.033], [10.147, 10.12, 5.718], [2.278, 2.564, 12.515], [7.987, 1.631, 8.549], [7.657, 6.452, 5.783], [0.04, 3.918, 9.19], [5.44, 9.821, 7.68], [5.764, 9.775, 6.073], [8.961, 4.293, 8.83], [4.622, 9.52, 11.939], [6.184, 9.016, 11.552], [0.784, 1.387, 9.293], [3.611, 1.467, 6.154], [2.461, 5.691, 5.641], [6.089, 6.307, 13.26], [8.666, 0.412, 7.752], [10.05, 0.289, 13.836], [1.766, 6.825, 7.888], [0.892, 10.275, 9.392], [6.324, 6.992, 7.827], [7.904, 4.384, 10.084], [3.572, 4.127, 10.523], [6.371, 1.542, 8.622], [6.106, 6.777, 6.221], [9.036, 9.672, 14.442], [8.414, 3.063, 7.9], [5.112, 5.533, 5.818], [2.184, 9.859, 10.364], [1.471, 6.856, 6.279], [6.157, 8.731, 9.951], [9.979, 9.749, 10.056], [4.819, 0.511, 5.478], [3.304, 3.76, 12.078], [8.879, 8.308, 7.158], [5.172, 3.894, 10.287], [3.632, 4.993, 7.865], [3.628, 3.132, 5.832], [1.946, 2.73, 14.072], [0.953, 2.806, 11.55], [8.902, 0.129, 10.984], [7.055, 6.19, 14.547], [1.202, 9.896, 6.224], [1.726, 8.403, 5.745], [6.462, 4.81, 10.72], [1.096, 9.805, 7.829], [4.09, 7.516, 8.908], [7.354, 10.024, 5.745], [9.747, 0.551, 12.259], [2.613, 3.167, 9.624], [1.044, 2.842, 9.914], [10.402, 6.494, 6.012], [4.291, 9.201, 23.832], [9.548, 9.196, 23.844], [5.438, 0.448, 24.266], [3.12, 9.129, 20.107], [1.866, 3.915, 20.566], [0.511, 2.196, 22.448], [8.358, 3.863, 15.869], [5.763, 5.7, 22.447], [5.434, 3.95, 24.262], [7.128, 9.043, 18.63], [4.287, 5.697, 23.832], [8.294, 2.196, 22.261], [9.528, 2.174, 16.48], [1.629, 0.448, 22.73], [7.176, 3.999, 20.632], [7.44, 5.634, 16.391], [6.56, 5.016, 12.32], [8.501, 5.759, 20.232], [0.514, 9.197, 22.449], [8.289, 5.699, 22.261], [1.874, 0.441, 20.608], [0.417, 3.757, 16.672], [4.652, 5.74, 18.669], [1.624, 7.446, 22.726], [5.798, 3.984, 18.917], [3.297, 2.165, 20.133], [7.149, 7.435, 20.646], [2.998, 0.452, 24.205], [0.611, 0.428, 18.842], [0.191, 7.442, 24.26], [3.173, 5.713, 20.134], [5.433, 7.448, 24.263], [4.423, 7.52, 20.43], [7.179, 2.436, 18.68], [8.252, 0.448, 24.223], [5.856, 7.355, 19.051], [4.288, 2.197, 23.834], [4.392, 3.934, 20.413], [3.036, 5.694, 22.243], [9.699, 0.417, 20.378], [1.625, 3.946, 22.727], [3.042, 9.208, 22.244], [9.826, 2.155, 18.562], [5.769, 9.201, 22.453], [8.494, 2.209, 20.151], [7.26, 5.703, 18.593], [2.994, 3.949, 24.2], [9.546, 2.193, 23.844], [0.509, 5.695, 22.444], [9.6, 7.397, 19.877], [8.248, 7.448, 24.218], [6.879, 3.948, 22.743], [0.19, 3.945, 24.262], [1.868, 9.37, 18.547], [3.041, 2.195, 22.244], [7.786, 1.0, 16.586], [2.994, 7.45, 24.195], [7.192, 0.498, 20.481], [8.577, 9.217, 20.084], [9.601, 9.516, 18.228], [9.543, 5.694, 23.843], [8.86, 7.025, 16.632], [8.248, 3.947, 24.217], [8.298, 9.205, 22.262], [0.827, 3.797, 18.69], [0.195, 0.445, 24.264], [1.916, 7.404, 20.554], [6.883, 0.449, 22.747], [4.352, 0.338, 20.085], [5.768, 2.198, 22.454], [6.878, 7.449, 22.744], [2.014, 5.421, 18.425], [0.254, 4.464, 14.417], [1.93, 2.113, 18.637], [1.722, 6.044, 14.855], [9.711, 4.248, 19.854], [2.752, 7.569, 13.649], [9.722, 1.732, 14.538], [0.489, 0.764, 16.733], [6.554, 2.63, 15.278], [2.307, 0.811, 15.463], [4.58, 2.372, 18.447], [6.028, 7.344, 16.825], [3.432, 5.436, 16.186], [5.885, 0.549, 18.45], [5.679, 9.822, 16.18], [0.553, 7.501, 18.014], [5.916, 4.21, 16.782], [1.082, 10.309, 14.01], [8.136, 9.134, 16.341]]}, "run_times": ["melt and quench of 2 cells with the learned potential PET-MAD, 64 runs (162 atoms): 2,107 to 6,017 s each on 4 vCPUs (AMD EPYC, Intel Xeon).", "r²SCAN relaxation, 128 runs (162 atoms): 150 to 1,161 s each on 16 vCPUs (AMD EPYC, Intel Xeon).", "HSE06 single point, 4 runs (162 atoms): 513 to 1,019 s each on 16 vCPUs (AMD EPYC, Intel Xeon)."]}